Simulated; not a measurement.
{"formula": "CaAl2Si2O8", "space_group": "P-1", "property": "point defect", "of": {"defect": "P on Si's site", "site": ["Si", "2i", 0.4762, 0.7462, 0.9544]}, "method": {"name": "HSE06 supercell at one k-point, with the atoms held where r²SCAN left them after a search in PBEsol, and corrected for its size", "program": "VASP 6.6.1, with our DFT code for the band gap and the permittivities, and pydefect 0.10.1 for the correction"}, "notes": ["Only the nearest neighbours are listed, so longer bonds may be left out.", "The remaining notes are on the crystal's structure and ground state.", "The gap in r²SCAN is typically 20 to 30% too narrow, by our tests."], "caution": "Some of these results are doubtful; see the notes after them.", "values": {"host_band_gap_eV": 6.72, "stable_charges": null, "transition_levels": [{"charges": "+1/-1", "above_valence_band_eV": null, "below_conduction_band_eV": null}]}, "structure": {"cell": {"a": 8.149, "b": 8.765, "c": 9.474, "alpha": 89.68, "beta": 82.3, "gamma": 84.89}, "sites": [["Ca", "2i", 0.1892, 0.0816, 0.0767], ["Ca", "2i", 0.2677, 0.4224, 0.5], ["Al", "2i", 0.0238, 0.7778, 0.555], ["Al", "2i", 0.1114, 0.7278, 0.0475], ["Al", "2i", 0.3802, 0.4324, 0.8101], ["Al", "2i", 0.4997, 0.0598, 0.3112], ["Si", "2i", 0.0016, 0.4458, 0.2061], ["Si", "2i", 0.1064, 0.07, 0.706], ["Si", "2i", 0.4044, 0.7607, 0.4459], ["Si", "2i", 0.4762, 0.7462, 0.9544], ["O", "2i", 0.0066, 0.0651, 0.331], ["O", "2i", 0.0088, 0.7002, 0.8982], ["O", "2i", 0.026, 0.12, 0.8703], ["O", "2i", 0.0664, 0.3778, 0.3531], ["O", "2i", 0.089, 0.2071, 0.5901], ["O", "2i", 0.1337, 0.5592, 0.1377], ["O", "2i", 0.1828, 0.4658, 0.7539], ["O", "2i", 0.2282, 0.6983, 0.5108], ["O", "2i", 0.2924, 0.8255, 0.0217], ["O", "2i", 0.295, 0.0102, 0.7122], ["O", "2i", 0.3725, 0.9148, 0.3596], ["O", "2i", 0.3955, 0.2802, 0.9289], ["O", "2i", 0.4329, 0.1314, 0.1536], ["O", "2i", 0.4455, 0.5958, 0.8723], ["O", "2i", 0.4748, 0.2154, 0.4325], ["O", "2i", 0.4974, 0.3887, 0.6414]], "relaxed_in": "r²SCAN", "starting_structure": "a calculated one from the Materials Project"}, "ground_state": {"method": "r²SCAN", "program": "our DFT code", "energy_above_hull_meV_per_atom": 4, "magnetic_order": "none"}, "notes_on_the_results": {"notes": ["Charges from +1 to −1 were calculated, in a supercell of 104 atoms whose images lie 11.4 Å apart. There, at one mean-value k-point, away from Γ, VASP relaxed 14 defect structures with PBEsol, and then, with r²SCAN, the best at each charge that the defect held. A relaxation stops, often at its first step in the second functional, once it is predicted to gain under 4 meV more in the first or 8 meV in the second, and that gain is counted. One that runs out of steps may have up to 50 meV left. The size correction (after Kumagai and Oba) uses a static permittivity of 5.5 to 10.2 by axis. Of three sites it is on the one that is lowest at a charge of +1, by 0.09 and 0.22 eV in PBEsol. Its other charges were started only there, and on another site its levels may differ. Of the four sites that Si has, only three were calculated.", "VASP then ran HSE06 on three of the defect's structures and on the perfect cell, with the atoms held. Those are the states that were stable in r²SCAN or might become so, and the hybrid hasn't tested any other charge. The valence-band top is the perfect cell's highest level, moved by r²SCAN's step from its k-point to the true top, and the gap of 6.7 eV is HSE06's by our DFT code.", "As the Fermi level rises through the gap, the defect's charge seems to go from +1 to −1. (+1/−1) isn't settled: at a charge of 0, the study in r²SCAN, with self-interaction taken out, traps its electron, and the hybrid binds it less than that study does, and by under 0.6 eV if at all, on a structure from that study. Whatever that state's energy, the charges +1 and −1 cross 5.89 eV above the valence-band top and 0.84 eV below the conduction-band bottom, so the donor level is at least that deep. The charge of −1 may not be stable at all, since the state at a charge of 0 may lie lower.", "Counting from the valence-band top, the study from r²SCAN's energies, in the same gap, has (+1/0) at 5.24 eV; (0/−1) unsettled at 6.33 eV. That study's energy at a charge of 0 isn't plain r²SCAN's, whose self-interaction tends to spread a carrier. The trapped electron's energy is taken from its orbital, as calculated in the same structure without that carrier. Not all of that study's levels are settled.", "At a charge of +1, it has 4 O at 1.51 to 1.55 Å, where Si had 4 O at 1.59 to 1.64 Å. At a charge of −1, it has 4 O at 1.63 to 1.97 Å, where Si had 4 O at 1.59 to 1.64 Å, and lies 0.3 Å off the site, and one O atom has moved 1.1 Å off its site.", "With self-interaction taken out, the study in r²SCAN traps an electron 1.49 eV from the conduction-band bottom, at a charge of 0. Methods can differ by half an eV or more on such a carrier, even on one structure.", "These further numbers aren't settled. A state at a charge of 0 isn't counted, since a carrier is bound less than in r²SCAN with its self-interaction taken out. If it is counted, then by HSE06's own states, at +1, 0 and −1, the metastable (+1/0) lies 0.21 eV below the conduction-band bottom.", "HSE06 often makes so wide a gap too narrow, by a few tenths of an eV or, in the widest, by over 2 eV, so levels may lie further from one edge or both than is given, and one just inside the true gap may be missed.", "Another form of this crystal is 4 meV per atom lower, so this one may be unstable to a distortion that this supercell can't hold."], "on_the_method": {"known_error": "Twenty donors' levels were 0.13 eV from measured ones on average, but the eight deeper than 0.1 eV were 0.3 off and the worst 1.2."}}, "run_times": {"this_property": ["Our DFT code, r²SCAN single point (52 atoms, 16 k-points): 9 s on 16 vCPUs (AMD EPYC).", "Our DFT code, HSE06 single point (52 atoms, 12 k-points): 2.5 min on 32 vCPUs (AMD EPYC).", "Our DFT code, r²SCAN single point with band energies (52 atoms, 36 k-points, bands at 4 k-points): 17 s on 16 vCPUs (AMD EPYC).", "Our DFT code, r²SCAN DFPT Γ-point phonons, permittivity and Born charges with their ground state (52 atoms, 16 k-points, further k-points of its own for the field's response): 9 s on one H100 GPU.", "pydefect, finite-size charge corrections, 19 runs: 2 to 4 s each on 4 vCPUs, summing to 47 s.", "Its runs, timed or not, include those on the perfect crystal, and the semilocal search for the defect's structures."]}}